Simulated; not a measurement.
{"formula": "VPoS2", "space_group": "C2/m", "property": "band gap", "method": {"name": "HSE06, without phonons or spin–orbit coupling", "program": "dft", "known_error": "In our tests HSE06 left no gap in two magnets that are measured to have one of about 1 eV or more."}, "notes": ["The calculation keeps the crystal's symmetry, so it could miss a gap that needs orbitals or charges to order, or atoms to pair.", "The remaining notes are on the crystal's structure and ground state.", "Nearly all the compounds of Po from which the hull is built are copies of like elements' compounds, so a missing competing phase is likelier than usual.", "Without a U, r²SCAN+rVV10 can turn an insulating sulfide or selenide with moments into a metal, as r²SCAN did GaV₄S₈ in our tests, though most such metals had no gap in HSE06 either.", "r²SCAN+rVV10 can give a metal moments that are too large, or that the real one lacks, and can choose the wrong order."], "caution": "The crystal's structure or ground state is in some doubt; see the notes after the results.", "values": {"band_gap_eV": 0.0}, "structure": {"cell": {"a": 11.339, "b": 6.577, "c": 10.846, "beta": 112.04}, "sites": [["V", "4g", 0, 0.2304, 0], ["V", "4i", 0.2363, 0, 0.9914], ["Po", "4i", 0.1033, 0, 0.4423], ["Po", "4i", 0.408, 0, 0.5733], ["S", "4i", 0.1381, 0, 0.1469], ["S", "4i", 0.3692, 0, 0.8679], ["S", "8j", 0.1162, 0.2529, 0.8594]], "relaxed_in": "r²SCAN+rVV10", "starting_structure": "a guess, made by putting other elements into another crystal's structure, with its cell estimated from like compounds, by learned potentials and a fit to DFT's volumes"}, "ground_state": {"method": "r²SCAN+rVV10", "program": "dft", "energy_above_hull_meV_per_atom": 51, "band_gap_eV": 0.0, "band_gap_with_spin_orbit_eV": 0.0, "magnetic_order": "ferromagnetic", "kind_of_order_is_decided_in_this_method": false}, "notes_on_the_results": {"notes": ["Neither spin has a gap at the Fermi level in HSE06.", "The remaining notes are on the crystal's structure and ground state.", "The crystal's relaxation began in space group P2/m with 8 atoms in the primitive cell, and didn't keep that symmetry.", "The magnetic order is undecided, since the lowest states are too close to rank with confidence."]}, "run_times": {"this_property": ["HSE06 single point with band energies (16 atoms, 48 k-points, bands at 12 k-points, spin-polarised): 2.1 min on 16 vCPUs (AMD EPYC).", "HSE06 single point with band energies (16 atoms, 48 k-points, bands at 12 k-points, spin-polarised): 85 s on 32 vCPUs (AMD EPYC).", "PBEsol+U single point, 6 runs (16 atoms, 9 k-points, spin-polarised): 6 to 73 s each on 4 vCPUs (AMD EPYC), summing to 3.1 min.", "PBEsol+U search for the lowest filling of the orbitals (16 atoms, 9 k-points, spin-polarised, light settings): 52 s on 4 vCPUs (AMD EPYC).", "Together these used 95 vCPU-minutes."]}}